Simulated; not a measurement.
{"formula": "Ba3ZnRu2O9", "space_group": "P-3m1", "property": "band gap and magnetic moments under pressure", "method": {"name": "r²SCAN, from cells of slightly less and more volume with the shape and atoms relaxed, at 0 K", "program": "dft", "known_error": "In our tests of r²SCAN on nine mostly stiff crystals without moments, the gap's dE/d ln V was on average 1.0 eV from the measured one and its dE/dP 7 meV per GPa, though a soft crystal's error per GPa can be many times that, and those tests say nothing of a magnet's slopes."}, "notes": ["The remaining notes are on the crystal's structure and ground state.", "r²SCAN can choose the wrong magnetic order, or give one to a crystal that really has none."], "caution": "Some of these results are doubtful; see the notes after them.", "values": {"gap_slope_with_pressure_meV_per_GPa": -5.5, "gap_slope_with_log_volume_eV": 0.83, "least_direct_gap_slope_with_log_volume_eV": 0.64, "log_moment_slope_with_log_volume": 0.39, "hydrostatic_bulk_modulus_GPa": 150}, "structure": {"cell": {"a": 5.697, "c": 6.983}, "sites": [["Ba", "1a", 0, 0, 0], ["Ba", "2d", "1/3", "2/3", 0.3358], ["Zn", "1b", 0, 0, 0.5], ["Ru", "2d", "1/3", "2/3", 0.8307], ["O", "3e", 0.5, 0, 0], ["O", "6i", 0.1733, 0.8267, 0.6762]], "relaxed_in": "r²SCAN", "starting_structure": "a calculated one from the Alexandria database"}, "ground_state": {"method": "r²SCAN", "program": "dft", "energy_above_hull_meV_per_atom": 10, "band_gap_eV": 1.25, "magnetic_order": "antiferromagnetic"}, "notes_on_the_results": {"notes": ["With 2% less and more volume (steps of 0.02 in ln V), and the shape and atoms relaxed, in the same magnetic order, the pressure changes by +3.15 and −2.86 GPa, which is a bulk modulus of 150 GPa. Each 1% of volume changes a by 0.33% and c by 0.33%.", "The r²SCAN gap changes by −17 meV when squeezed and by +16 meV when stretched, so dE/d ln V is 0.83 eV and dE/dP is −5.5 meV per GPa.", "The least direct gap changes by −13 meV when squeezed and by +12 meV when stretched, so its dE/d ln V is 0.64 eV and its dE/dP is −4.2 meV per GPa.", "The integral of the spin density's size, which is 0.36 μB per atom, changes by −0.80% when squeezed and by +0.77% when stretched, so d ln m/d ln V is 0.39.", "A slope of under 1 eV in the volume is within the method's error, so even its sign is unsure.", "The remaining notes are on the crystal's structure and ground state.", "The crystal lies 10 meV per atom above another structure of this formula, one from the Materials Project in space group P6_3/mmc.", "Without a U, the gap in r²SCAN of a compound with moments on an open d shell can be several times too narrow.", "The ground state leaves out spin–orbit coupling, which is strong on Ru, and can change or remove the moments, and with them the order and any gap."]}, "run_times": {"this_property": ["r²SCAN relaxation in a fixed cell, 5 runs (15 atoms, 243 k-points, spin-polarised): from 13 s (2 steps) to 37 s (4 steps) on 16 vCPUs, summing to 2.1 min.", "r²SCAN single point with band energies, 3 runs (15 atoms, 243 k-points, spin-polarised): from 15 s (bands at 52 k-points) to 27 s (bands at 37 k-points) on 16 vCPUs, summing to 59 s.", "Together these used 50 vCPU-minutes."]}}